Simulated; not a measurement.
{"what": "The passage of one Sc atom through monolayer 1H-NbS₂ with no defect.", "series": ["Metals through monolayer 1H-NbS₂ with no defect (the metal changes)", "Sc through openings in monolayer 1H-NbS₂ (the opening changes)", "Sc through sheets with no defect (the sheet changes)"], "method": "Plane-wave PAW DFT in our DFT code, with a smooth cutoff about 330 eV, Gaussian smearing of 0.1 eV, a dipole correction and a search for lower electronic states at each minimum and top. Structures, and every value that names no other method, are from rev-vdW-DF2 on a shifted 2×2 k-mesh, at its own lattice constant. The values of r²SCAN+rVV10, RPBE are single points at those structures, and not their own minima or saddles. RPBE has no dispersion. In our tests r²SCAN+rVV10 made cells of this sheet magnetic with no guest, which is probably false and makes that method's values noisy. Each value under energies includes the change that rev-vdW-DF2 gave on a shifted 4×4 k-mesh. The periodic cell is neutral, with one guest, and the sheet free-standing, with no substrate, metal film or field. Energies are static, with no zero-point or thermal terms, and with collinear spin and no spin–orbit coupling.", "search": "The learned potential PET-MAD-S 1.6 proposed the structures: it dropped the atom on up to ten spots of each face (or of one, where they're alike) and put it at 16 random places in the sheet, all within 2.5 Å of the cell's middle, and relaxed 12 ways through, of which 3 had their minima relaxed in DFT. The minima and tops given here were then relaxed in rev-vdW-DF2, with every atom free and the cell fixed, the tops by a climbing elastic band. The atom was also dropped on any of the usual sites that those lacked in rev-vdW-DF2 itself. The path is the lowest over all those hops, which may be joined through copies by symmetry. Hops that looked far lower than the highest weren't climbed. No path was tried on which the atom stays behind in place of one of the sheet's, so a lower route may exist.", "lab_check": "The barriers are unchecked, as we found no measured one for a metal's passage through a known opening. Against related measurements, mostly on supported sheets or bulk crystals, r²SCAN+rVV10 missed two of our marks. Taking a top under the free atom's energy plus 0.3 eV as passable, it gave 4 of 5 reported outcomes (3 of them inferred with DFT's help), but not the only one that was blocked, Au at bilayer silica. For K on graphene it gave a binding 46% (0.46 eV) stronger, and a height just over 7% lower, than those on graphite, against marks of 25% and 7%. It met our marks on 6 bond lengths in graphene's holes (1.2% off on average; 4 are EXAFS fits of N-doped carbon powders) and on adatoms' sites and magnetism (5 of 6 right, but not Co's site).", "known_errors": "The search can miss a lower path or minimum. A second one, with other random starts and twice the effort, moved 5 of 58 random cases' barriers by over 0.1 eV: one down by 0.4 eV (53%), and four up by 8 to 14%. Another learned potential led DFT to a barrier over 0.1 eV lower in 2 of 27 (by 4 to 5%), and to such a deeper minimum in 1 of 28 (by 7% of its binding). Cells about twice as large moved 10 barriers by 0.05 eV on average (1.5% of their mean, but 45% of the smallest), and their binding energies by up to 7%, though the cases that depend most on the k-mesh weren't among them. In 4 cases VASP, on the same structures, differed by up to 0.02 eV in the barrier (at most 8%) and up to 0.13 eV in the binding energy (29% of that one).", "definitions": "A minimum counts if the guest has pulled none of the sheet's atoms from its place, or else only where no other was found. A landing is the lowest such one that an atom dropped from that side relaxed into, which can lie within the sheet, or at which the proposed paths stopped at over 2.1 Å from the middle on that side, if the way from there has the same top. A barrier is the path's top over that landing, so it leaves out the energy to get away again afterwards. The binding energy is the free atom's and the empty sheet's, less that of the deepest minimum that counts, which needn't lie on the path. A height is over the sheet's middle plane, as that lies about the atom. The solid metal is hcp Sc.", "empty_sheet": {"cell": "Nb16S32", "unstrained_lattice_constant_A": 3.332, "faces_are_alike": true, "widest_straight_channel_radius_to_the_nuclei_A": 1.91, "cell_moment_muB": {"rev-vdW-DF2": 0.0, "r²SCAN+rVV10": 0.0, "RPBE": 0.03}, "work_function_of_the_upper_face_eV": 6.26}, "free_atom_moment_muB": {"rev-vdW-DF2": 1.0, "r²SCAN+rVV10": 1.0, "RPBE": 1.0}, "energies": {"barrier_from_above_eV": {"rev-vdW-DF2": 3.77, "r²SCAN+rVV10": 4.04, "RPBE": 3.6}, "binding_energy_eV": {"rev-vdW-DF2": 6.89, "r²SCAN+rVV10": 6.69, "RPBE": 6.15}, "top_over_the_free_atom_eV": {"rev-vdW-DF2": -3.12, "r²SCAN+rVV10": -2.65, "RPBE": -2.56}, "deepest_minimum_over_the_solid_metal_eV": {"rev-vdW-DF2": -2.77}, "top_over_the_solid_metal_eV": {"rev-vdW-DF2": 1.0}}, "agreement": {"barrier_from_above": "The 3 functionals span 0.44 eV (12% of rev-vdW-DF2's value), and agree on the sign.", "binding_energy": "The 3 functionals span 0.74 eV (11% of rev-vdW-DF2's value), and agree on the sign.", "top_over_the_free_atom": "The 3 functionals span 0.56 eV (18% of rev-vdW-DF2's value), and agree on the sign."}, "rates": {"about": "log₁₀ of the passages a second of an atom at the upper landing, by Arrhenius's law with an assumed, and not calculated, attempt frequency of 10¹³ per second. It leaves out getting away on the far side, and the atom's leaving by easier ways.", "at_100_C": {"rev-vdW-DF2": -37.9, "r²SCAN+rVV10": -41.6, "RPBE": -35.6, "spread_in_decades": 5.9}, "at_400_C": {"rev-vdW-DF2": -15.2, "r²SCAN+rVV10": -17.2, "RPBE": -14.0, "spread_in_decades": 3.3}}, "landing_from_above": {"height_A": 2.67, "nearest_neighbours_A": {"S": [2.33, 2.33, 2.34], "Nb": [3.31, 3.31, 3.31]}, "guest_hirshfeld_moment_muB": 0.0, "guest_bader_charge_e": 1.6, "largest_move_of_a_sheet_atom_A": 0.15, "cell_moment_muB": {"rev-vdW-DF2": 0.0, "r²SCAN+rVV10": 0.94, "RPBE": 0.6}, "work_function_of_the_upper_face_eV": 5.06}, "top_of_the_path": {"height_A": 1.07, "nearest_neighbours_A": {"S": [2.3, 2.45, 2.51, 2.6], "Nb": [3.02, 3.15, 3.27]}, "guest_hirshfeld_moment_muB": 0.0, "guest_bader_charge_e": 1.64, "sheet_bonds_opened": ["Nb–S from 2.48 to 4.77 Å", "Nb–S from 2.49 to 4.23 Å", "Nb–S from 2.47 to 5.13 Å", "Nb–S from 2.47 to 4.37 Å"], "sheet_bonds_made": ["Nb–S from 5.33 to 2.58 Å", "Nb–S from 4.17 to 2.36 Å"], "largest_move_of_a_sheet_atom_A": 2.58, "cell_moment_muB": {"rev-vdW-DF2": 0.0, "r²SCAN+rVV10": 1.05, "RPBE": 0.0}, "work_function_of_the_upper_face_eV": 5.96, "energy_of_bending_the_sheet_alone_eV": 5.57}, "path": {"about": "From above to below, in rev-vdW-DF2, without the finer mesh. Energies count from the landing from above, and the images' include the smearing's entropy.", "steps": [{"minimum_eV": 0.0, "height_A": 2.67, "nearest_neighbours_A": {"S": [2.33, 2.33, 2.34], "Nb": [3.31, 3.31, 3.31]}}, {"hop": "a copy of another by symmetry", "top_eV": 2.98, "images_height_A": [2.67, 2.62, 2.52, 2.45, 2.16, 1.75], "images_eV": [0.0, 0.36, 1.8, 2.54, 2.97, 2.83], "images_cell_moment_muB": [0, 0, 0, 0, 0, 0]}, {"minimum_eV": 2.83, "height_A": 1.75, "nearest_neighbours_A": {"S": [2.32, 2.46, 2.56, 2.64, 2.81], "Nb": [2.95, 3.2]}}, {"hop": "a copy of another by symmetry", "top_eV": 3.82, "images_height_A": [1.75, 1.71, 1.58, 1.07, 0.46, -0.07, -0.55, -0.81, -0.92], "images_eV": [2.83, 3.27, 3.65, 3.82, 3.46, 3.05, 2.72, 2.59, 2.55], "images_cell_moment_muB": [0, 0, 0, 0, 0, 0, 0, 0, 0]}, {"minimum_eV": 2.57, "height_A": -0.92, "nearest_neighbours_A": {"S": [2.36, 2.4, 2.44, 2.61, 2.77], "Nb": [3.02, 3.11, 3.16, 3.53]}}, {"hop": "a copy of another by symmetry", "top_eV": 2.75, "images_height_A": [-0.92, -1.69, -1.76, -1.83, -1.82, -2.28, -2.53, -2.63, -2.67], "images_eV": [2.55, 2.75, 2.42, 1.93, 1.92, 1.84, 1.36, 0.49, 0.0], "images_cell_moment_muB": [0, 0, 0, 0, 0, 0, 0, 0, 0]}, {"minimum_eV": 0.0, "height_A": -2.67, "nearest_neighbours_A": {"S": [2.33, 2.33, 2.34], "Nb": [3.31, 3.31, 3.31]}}], "higher_paths_tops_eV": [3.99, 4.12]}, "structures": {"about": "Cartesian positions in Å, from rev-vdW-DF2, of the guest and of 24 of the sheet's atoms about its way.", "cell": [[13.329, 0.0, 0.0], [-6.664, 11.543, 0.0], [0.0, 0.0, 17.0]], "empty": ["Nb 0.02 1.92 0.00", "S 1.66 0.96 1.58", "S 1.66 0.96 -1.58", "S -0.01 3.85 1.56", "S -0.01 3.85 -1.56", "Nb 1.66 -0.95 0.00", "S 3.32 -1.92 1.56", "S 3.32 -1.92 -1.56", "Nb 3.31 1.93 0.00", "Nb -3.31 -3.85 0.00", "S -1.67 -4.81 1.58", "S -1.67 -4.81 -1.58", "Nb -5.00 -0.96 0.00", "S -3.34 -1.92 1.56", "S -3.34 -1.92 -1.56", "Nb -3.35 1.93 0.00", "S -1.67 0.96 1.55", "S -1.67 0.96 -1.55", "Nb -0.02 -3.84 0.00", "S 1.66 -4.81 1.55", "S 1.66 -4.81 -1.55", "Nb -1.66 -0.98 0.00", "S 0.00 -1.92 1.57", "S 0.00 -1.92 -1.57"], "landing_from_above": ["Sc 0.00 0.00 2.72", "Nb -0.01 1.95 0.04", "S 1.78 1.03 1.62", "S 1.65 0.96 -1.50", "S 0.00 3.87 1.60", "S 0.00 3.83 -1.55", "Nb 1.69 -0.98 0.03", "S 3.35 -1.94 1.59", "S 3.32 -1.92 -1.55", "Nb 3.38 1.94 -0.03", "Nb -3.31 -3.85 0.00", "S -1.67 -4.84 1.54", "S -1.68 -4.80 -1.59", "Nb -4.97 -0.95 0.00", "S -3.35 -1.94 1.59", "S -3.32 -1.92 -1.55", "Nb -3.36 1.94 -0.03", "S -1.79 1.03 1.63", "S -1.65 0.95 -1.51", "Nb 0.01 -3.90 -0.03", "S 1.67 -4.84 1.55", "S 1.67 -4.80 -1.60", "Nb -1.69 -0.97 0.04", "S 0.00 -2.06 1.61", "S 0.00 -1.91 -1.50"], "top_of_the_path": ["Sc -0.87 -1.16 1.56", "Nb -0.10 1.89 -0.14", "S 1.47 0.89 1.58", "S 1.61 0.83 -1.52", "S -0.05 3.74 1.49", "S 0.09 3.83 -1.63", "Nb 1.96 -1.07 0.19", "S 3.77 -1.95 1.55", "S 3.32 -1.94 -1.62", "Nb 3.32 1.91 -0.08", "Nb -3.25 -3.95 0.52", "S -1.46 -5.05 1.81", "S -1.63 -4.60 -1.24", "Nb -5.37 -0.61 -0.97", "S -2.85 -2.48 2.62", "S -3.23 -1.74 -0.72", "Nb -3.31 2.08 -0.46", "S -2.06 0.99 1.52", "S -1.67 1.02 -1.79", "Nb 0.23 -3.97 0.33", "S 1.97 -5.06 1.59", "S 1.66 -4.65 -1.54", "Nb -3.86 -0.79 1.34", "S 0.93 -2.41 2.25", "S -0.15 -1.78 -0.76"]}, "run_times": ["relaxation with rev-vdW-DF2 in our DFT code (3 atoms): 11 s on 8 vCPUs (AMD EPYC).", "starting structures, relaxed by the learned potential PET-MAD-S 1.6 (48 atoms): 43 s on 4 vCPUs (AMD EPYC).", "rev-vdW-DF2 relaxations in our DFT code, with searches for lower electronic states, 12 runs (48 to 49 atoms): 61 to 259 s each on 16 vCPUs (AMD EPYC, Intel Xeon).", "a search for resting places and paths, by the learned potential PET-MAD-S 1.6 (49 atoms): 873 s on 8 vCPUs (AMD EPYC).", "rev-vdW-DF2 climbing elastic band in our DFT code, with a search for lower electronic states at its top, 6 runs (49 atoms): 233 to 871 s each on 16 vCPUs (AMD EPYC, Intel Xeon).", "single points in our DFT code, with searches for lower electronic states, by rev-vdW-DF2, r²SCAN+rVV10, RPBE, 4 runs (1 to 49 atoms): 42 to 3,187 s each on 16 vCPUs (AMD EPYC, Intel Xeon).", "single points in our DFT code, with searches for lower electronic states, by rev-vdW-DF2 (48 atoms): 99 s on 16 vCPUs (Intel Xeon).", "rev-vdW-DF2 relaxation of the solid metal in our DFT code (2 atoms): 21 s on 8 vCPUs (AMD EPYC)."]}